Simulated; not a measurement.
{"formula": "Lu3B5O12", "space_group": "Pmna", "property": "refractive index and optical absorption", "method": {"name": "r²SCAN by independent particles, moved to HSE06's gap, without excitons, local fields, phonons or spin–orbit coupling", "program": "dft", "known_error": "In our tests on 54 crystals with direct gaps over 1.2 eV, it missed the refractive index measured below the gap by 3% on average, while Abbe numbers were about a quarter too high, and absorption near the edge was often only half the measured."}, "notes": ["r²SCAN puts lutetium's filled 4f level too high, so it may form the valence top here or mix into it, where a real crystal's doesn't.", "The onsets share the error of HSE06's gap. In our tests on 19 crystals other than halides to which it gave over 6 eV, HSE06 missed the measured gap, mostly an edge of absorption, by 0.65 eV on average, and was usually too narrow.", "The remaining notes are on the crystal's structure and ground state.", "The measured crystal that matches it was made under high pressure, and may be only metastable at normal pressure.", "The gap in r²SCAN is typically 20 to 30% too narrow, by our tests."], "values": {"refractive_index_at_long_wavelengths": 1.82, "electronic_permittivity": 3.31, "refractive_index_at_589_nm": 1.83, "refractive_index_at_589_nm_by_polarisation": {"along a": 1.85, "along b": 1.84, "along c": 1.81}, "birefringence_at_long_wavelengths": 0.035, "birefringence_at_589_nm": 0.036, "abbe_number": 80, "onset_of_direct_absorption_at_1_per_μm_eV": 7.61, "onset_above_band_gap_eV": 0.45, "onset_of_direct_absorption_at_10_per_μm_eV": 8.13, "direct_absorption_at_589_nm_per_μm": 0, "efficiency_of_an_ideal_solar_cell_0.5_μm_thick_by_direct_absorption_percent": 0.0}, "structure": {"cell": {"a": 12.728, "b": 4.573, "c": 12.424}, "sites": [["Lu", "4e", 0.1322, 0, 0], ["Lu", "8i", 0.1354, 0.0028, 0.3064], ["B", "4f", 0.3384, 0.5, 0], ["B", "4h", 0, 0.4575, 0.3736], ["B", "4h", 0, 0.4628, 0.1492], ["B", "8i", 0.2019, 0.4677, 0.8491], ["O", "4g", 0.25, 0.66, 0.25], ["O", "4h", 0, 0.2394, 0.6398], ["O", "4h", 0, 0.242, 0.0697], ["O", "4h", 0, 0.3043, 0.2613], ["O", "8i", 0.0949, 0.3396, 0.855], ["O", "8i", 0.0959, 0.335, 0.4257], ["O", "8i", 0.2041, 0.2215, 0.1517], ["O", "8i", 0.2331, 0.3087, 0.5644]], "relaxed_in": "r²SCAN", "starting_structure": "a measured one from the Crystallography Open Database"}, "ground_state": {"method": "r²SCAN", "program": "dft", "energy_above_hull_meV_per_atom": 0, "magnetic_order": "none"}, "notes_on_the_results": {"notes": ["Every transition is moved up by 1.30 eV, which makes the least direct gap 7.24 eV, as in HSE06. The band gap in HSE06 is 7.17 eV, and without phonons nothing is absorbed between the two.", "The transition across r²SCAN's least direct gap, at Γ, is forbidden or nearly so: its Kane energy 2|p|²/m is under 0.01 eV. The first transition at that point whose mean Kane energy is 1 eV or more lies 0.56 eV higher.", "Direct absorption that is under 1 per μm, but can still matter in a thick piece, begins at the least direct gap of 7.24 eV.", "Some polarisation reaches 1 per μm at 7.44 eV, and at 7.64 eV all of them do, a spread of 0.20 eV. By axis, it is first reached at 7.44 eV along a, 7.63 eV along b and 7.64 eV along c.", "Up to 14 eV, the mean ε₂, smoothed by 0.1 eV, has a peak of 4.5 at 12.4 eV."]}, "run_times": {"this_property": ["HSE06 single point with band energies (80 atoms, 8 k-points, bands at 5 k-points): 53 s on 32 vCPUs (Intel Xeon).", "r²SCAN single point with independent-particle optics (80 atoms, 24 k-points, 12-point k-mesh for the optics, 577 bands, k·p interpolation between the k-points): 5.6 min on 16 vCPUs (Intel Xeon).", "r²SCAN single point with independent-particle optics (80 atoms, 24 k-points, 1 k-point for the optics, 194 empty bands): 73 s on 16 vCPUs (Intel Xeon).", "Together these used 2.3 vCPU-hours."]}}